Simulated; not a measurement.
{"formula": "PdGa", "space_group": "P2_13", "property": "relaxed structure and ground state", "method": {"name": "RPBE", "program": "dft", "in_general": "The crystal is relaxed with density functional theory in a plane-wave PAW code, using RPBE, a GGA functional, with spin. DFT starts from a learned potential's guess (PET-MAD or PET-OMat) where that lies near the starting structure, and from the starting structure too where the guess goes far. A few collinear magnetic orders are tried wherever a moment survives, and the relaxation keeps the starting symmetry unless such an order lowers it. All this is at 0 K, for perfectly ordered crystals, without zero-point energy, spin–orbit coupling, a Hubbard U or long-range dispersion forces."}, "values": {"volume_Å3_per_atom": 15.68, "density_g_per_cm3": 9.32, "formation_energy_eV_per_atom": -0.628, "band_gap_eV": 0.0, "magnetic_order": "none"}, "structure": {"cell": {"a": 5.006}, "sites": [["Pd", "4a", 0.3596, 0.3596, 0.3596], ["Ga", "4a", 0.6573, 0.6573, 0.6573]], "relaxed_in": "RPBE", "starting_structure": "a measured one from the Crystallography Open Database", "before_relaxation": {"space_group": "P2_13", "cell": {"a": 4.897}, "sites": [["Pd", "4a", 0.3576, 0.3576, 0.3576], ["Ga", "4a", 0.657, 0.657, 0.657]]}}, "measured": ["Measured at 295 K: a = 4.897 Å (Armbrüster et al., Zeitschrift für Kristallographie - New Crystal Structures 225, 617, 2010; COD 8103055). The relaxed volume is 6.8% larger. In the measured cell, the relaxed fractional coordinates put every atom within 0.02 Å of its measured place."], "notes_on_the_results": {"notes": ["Relaxed PdGa: space group P2_13, 8 atoms in the primitive cell, 15.68 Å³ per atom, 9.32 g/cm³", "Neighbours: Pd has 7 Ga (1 at 2.58, 3 at 2.62 and 3 at 2.78 Å) and 6 Pd at 3.07 Å. Ga has 7 Pd (1 at 2.58, 3 at 2.62 and 3 at 2.78 Å) and 6 Ga at 3.10 Å.", "Formation energy: −0.628 eV per atom, from fcc Pd (space group Fm-3m, ferromagnetic in RPBE, unlike the real metal) and α-Ga (space group Cmce).", "Magnetism: no moments. No lower state came from starting with parallel spins.", "Band gap (RPBE): none, so it is a metal. Its electrons could fill whole bands, but these overlap the next by at least 1.49 eV. The density of states at the Fermi level, averaged over about 0.1 eV, is 0.29 per eV per atom."]}, "run_times": {"this_calculation": ["RPBE single point, 5 runs (8 atoms): from 2 s (250 k-points, light settings) to 21 s (5×5×5 k-mesh, spin-polarised) on 4 vCPUs, summing to 44 s.", "RPBE relaxation (8 atoms, 432 k-points, 6 steps): 44 s on 4 vCPUs (AMD EPYC).", "RPBE single point with band energies (8 atoms, 432 k-points, bands at 139 k-points): 23 s on 4 vCPUs (AMD EPYC).", "Together these used 7.4 vCPU-minutes."]}}